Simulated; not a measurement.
{"formula": "ScRhIrZn", "space_group": "F-43m", "property": "optical response and colour of a metal", "method": {"name": "r²SCAN", "program": "dft", "known_error": "In our tests on 21 metals, its reflectance near 633 nm missed the measured one by 4 percentage points in the median, but by 19 to 28 in copper, TiN and AuAl₂, and in an earlier test by 38 in VN."}, "notes": ["The spectrum is that of independent particles, without local fields or spin–orbit coupling. The free electrons' damping isn't calculated, but taken as 0.1 eV. The transitions between bands are smeared by 0.1 eV, and their lifetimes, which would smooth peaks and dips, are left out.", "A reflectance is a flat surface's at normal incidence, and the colour is that of its mirror reflection in daylight. They and ε are means over polarisations. The film is free-standing and has that mean ε, and the sunlight is AM1.5G. The sphere is far smaller than the wavelength, and a value for a range is a mean over photon energy. The dip is the lowest clear local minimum from 390 to 750 nm, and its place is only rough.", "The lowest plasmon is taken as the first energy at which ε₁ rises through zero with an ε₂ under 2, or under 5 if that zero is sharp. The strongest peak of energy loss can lie far higher. Over 8 eV ε₁ often grazes zero, so the plasmon can be many eV wide, and another zero could have counted. Its energy hasn't been tested against measurement."], "structure": {"cell": {"a": 6.203}, "sites": [["Sc", "4a", 0, 0, 0], ["Rh", "4c", 0.25, 0.25, 0.25], ["Ir", "4d", 0.75, 0.75, 0.75], ["Zn", "4b", 0.5, 0.5, 0.5]], "relaxed_in": "r²SCAN", "starting_structure": "a calculated one from the Alexandria database"}, "values": {"unscreened_plasma_energy_of_free_electrons_eV": 6.07, "lowest_plasmon_eV": 13.99, "interband_onset_eV": null, "reflectance_percent": {"450 nm": 42, "550 nm": 54, "633 nm": 55, "650 nm": 56}, "permittivity_at_633_nm": {"ε1": -2.8, "ε2": 17}, "dip_in_reflectance": {"wavelength_nm": 430, "reflectance_percent": 37}, "interband_ε2": {"0.5 eV": 51, "0.75 eV": 18, "1 eV": 13, "1.25 eV": 18, "1.5 eV": 24, "2 eV": 16, "3 eV": 12, "5 eV": 15}, "plasmonic_quality_−ε1/ε2_at_633_nm": 0.16, "colour_CIELAB": {"L*": 78, "a*": -3, "b*": 10, "C*": 11}, "sunlight_absorbed_by_an_opaque_piece_percent": 41, "daylight_through_a_10_nm_film_percent": 27, "absorption_of_a_small_sphere_in_water_um2_per_um3": {"400 to 700 nm": 18, "700 to 1350 nm": 6.3}, "mean_interband_ε2_from_800_to_2500_nm": 20}, "ground_state": {"method": "r²SCAN", "program": "dft", "energy_above_hull_meV_per_atom": 47, "magnetic_order": "none"}, "notes_on_the_results": {"notes": ["The mean ε₁ first rises through zero at 2.75 eV, but with an ε₂ of 10 that is too damped to count as a plasmon. The lowest zero that is sharp, or has little loss, is the plasmon at 13.99 eV.", "Up to 8 eV, the mean ε₂ of the transitions between bands has local peaks of 77 at 0.4 eV, 24 at 1.5 eV, 16 at 4.1 eV and 15 at 4.9 eV. It is already over 1 at 0.3 eV, the lowest energy that is looked at, so no onset is given. A clear window, in which it stays under 1 just above the plasmon, is looked for only where the plasmon lies under 5 eV.", "Between 0.5 and 5 eV, a small sphere of it in water absorbs with its most prominent peak at 4.48 eV, where its cross-section for each volume is 39 μm² per μm³ and ε is −0.14 + 11i. The sphere's plasmon needs ε₁ near −3.5 and a small ε₂."]}, "run_times": {"this_property": ["r²SCAN single point with independent-particle optics (4 atoms, 1,024 k-points, 63 bands, k·p interpolation between the k-points): 16 s on 4 vCPUs (AMD EPYC)."]}}